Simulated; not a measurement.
{"formula": "Li6MgBr2Cl6", "space_group": "Fm-3m", "property": "band gap", "method": {"name": "HSE06, without phonons or spin–orbit coupling, but for the values that name the coupling", "program": "dft"}, "notes": ["HSE06's band edges were sought on its k-mesh, at points where the ground state's bands lie at or near their edges, and where its own levels pointed to a narrower gap. So a place that symmetry doesn't fix is usually taken from those bands, and is only rough.", "Coordinates of k are in the reciprocal axes of the conventional cell."], "structure": {"cell": {"a": 10.496}, "sites": [["Li", "24d", 0, 0.25, 0.25], ["Mg", "4a", 0, 0, 0], ["Br", "8c", 0.25, 0.25, 0.25], ["Cl", "24e", 0.2387, 0, 0]], "relaxed_in": "r²SCAN", "starting_structure": "a calculated one, made by putting other elements into a structure from the Materials Project or the Crystallography Open Database and relaxing it with the learned potential PET-OMat"}, "values": {"band_gap_eV": 7.08, "gap_type": "indirect, but nearly direct", "valence_top_at": "near k = (0.33, 0.33, 0)", "conduction_bottom_at": "Γ", "least_direct_gap_eV": 7.09, "least_direct_gap_at": "Γ", "band_gap_with_spin_orbit_eV": 7.0}, "ground_state": {"method": "r²SCAN", "program": "dft", "energy_above_hull_meV_per_atom": 12, "band_gap_eV": 6.59, "magnetic_order": "none"}, "notes_on_the_results": {"notes": ["At their nearest, the two edges' k-points lie 0.28 Å⁻¹ apart.", "The gap with spin–orbit coupling is HSE06's, less the 0.08 eV that the coupling takes from the gap in r²SCAN on this structure."], "on_the_method": {"known_error": "In our tests on 19 halides to which it gave over 6 eV, HSE06 was 2 eV narrower than the measured gap on average."}}, "run_times": {"this_property": ["HSE06 single point with band energies (15 atoms, 16 k-points, bands at 3 k-points): 15 s on 16 vCPUs (Intel Xeon).", "r²SCAN+SOC single point with band energies (15 atoms, 3×3×3 k-mesh, with a search for the band edges over many further k-points): 11 s on 16 vCPUs (Intel Xeon).", "Together these used 6.9 vCPU-minutes.", "Of these, the runs added for a study of the band edges with spin–orbit coupling (methods run: r²SCAN+SOC) used 2.9 vCPU-minutes.", "A calculation may also rest on runs that weren't added for it."]}}